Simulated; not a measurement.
{"material": "Fd-3m LaNi₂(111) on P6₃/mmc Ti(0001)", "family": "joints between two conductors", "design": {"substrate": "Ti", "film": "LaNi2", "fit": 1}, "method": "One abrupt interface between two stoichiometric slabs in vacuum, at 0 K, with the film strained to the substrate. Indices are on the axes of each space group's standard setting. Each crystal was relaxed beforehand in r²SCAN+rVV10 in VASP. The learned potential PET-MAD ranked its faces and endings, and with D3 chose the arrangement, and but for magnetic metals and some other magnets set the film's thinning and inner displacements and each slab's far face, which DFT holds as they are. r²SCAN+rVV10 in our DFT code (PAW, 480 eV, dipole correction) relaxed up to 6 Å on each side of the interface, and the same atoms of each slab alone, for up to three pairs of endings. The values are those of the pair with the highest work of separation less the cost of its two cuts, which is the potential's less what the bare slabs gain in DFT.", "check_against_measurements": {"summary": "The works were compared with published values for 30 pairs. The 6 pairs of solid elements, whose values rest on estimated surface energies, were 0.27 J/m² off (root mean square), but the 24 of a metal on a carbide, nitride or boride, mostly measured as liquid drops and then raised by 28% (the median by which the solid metals' calculated surface energies exceed their liquids' measured surface tensions), were 1.3 J/m² too high on average, and their differences hardly beat predicting none (1.15 against 1.26 J/m²). The work functions of 41 faces, nearly all of elements, were 0.31 eV off, and 0.11 eV too low on average. Works between other compounds, and the distance, are unchecked. About a fifth of the library was added after this comparison: most of its magnets, ordered alloys and semimetals, every crystal of over 24 atoms, and those with Pr, Nd or a noble gas.", "properties": {"work of separation": {"bar": "missed, with an error in a change of 1.18 J/m², against a bar of 0.45 and 1.44 for predicting no change", "least_change_taken_as_resolved": "1.45 J/m²"}, "contact potential": {"bar": "missed, with an error in a change of 0.41 eV, against a bar of 0.30 and 0.82 for predicting no change", "least_change_taken_as_resolved": "0.45 eV"}}}, "warnings": ["Nothing tests how far the two crystals would react in time, or whether this interface could be grown. Other faces, endings or oxygen contents can give very different values."], "substrate": {"formula": "Ti", "space_group": "P6_3/mmc", "lattice_lengths_A": [2.93, 2.93, 4.638], "face": "(0001)", "cells_in_the_ending": 1, "outer_planes_before_relaxing": "Ti, Ti at 2.3 Å", "bare_work_function_eV": 4.69}, "film": {"formula": "LaNi2", "space_group": "Fd-3m", "lattice_lengths_A": [7.277, 7.277, 7.277], "face": "(111)", "cells_in_the_ending": 1, "outer_planes_before_relaxing": "Ni, La at 0.5 Å, Ni₃ at 2.1 Å", "on_the_relaxed_bare_face": "each element's outermost atom lies at a depth of 0.0 Å for La and 0.2 Å for Ni", "note": "The lattice lengths are the unstrained crystal's, and the bare levels the strained film's.", "bare_work_function_eV": 3.41}, "fit": "1 cell of LaNi₂(111) on 3 of Ti(0001), with [1-10] along [1-100], in 22.3 Å² and 33 atoms; the film is strained by −1.4% and −1.4% in the plane and +1.6% along its normal", "values": {"work_of_separation_J_per_m2": 3.04, "shortest_distance_across_A": 2.63, "contact_potential_eV": -1.28}, "standard_errors": {}, "definitions": {"work_of_separation_J_per_m2": "The energy to part the interface into two relaxed slabs, with the film still strained.", "shortest_distance_across_A": "The shortest distance between an atom of the substrate and one of the film.", "contact_potential_eV": "The film's work function less the substrate's, on the bare faces that join."}, "search": ["the learned potential PET-MAD, with D3's dispersion, relaxed 32 placings of 2 pairs of endings, and has a work of separation of 3.15 J/m² for this one", "Ti ends, before relaxing and in one cell of its face, in Ti, Ti at 2.3 Å", "LaNi₂ ends, before relaxing and in one cell of its face, in Ni, La at 0.5 Å, Ni₃ at 2.1 Å"], "other_endings": ["in the same DFT with LaNi₂ ending in La, Ni₃ at 1.6 Å, which ranks 1.10 J/m² behind: contact potential −2.18 eV and work of separation 1.94 J/m², with a bare work function of 2.51 eV for LaNi₂ and La–Ti nearest across (its joined cell's furthest atom, of Ti, moved 0.67 Å)"], "bonding": "shortest distance across 2.63 Å (Ni–Ti, the film's atom first); contacts within 1.17 times their covalent radii and 0.7 Å of both atoms' shortest: Ni–Ti 13.5 per nm² at 2.63 Å, La–Ti 13.5 per nm² at 3.13–3.14 Å", "structure": {"cell_A": [[0.0, 5.075, 0.0], [-4.395, -2.537, 0.0], [0.0, 0.0, 38.4]], "symbols": "Ti Ti Ti Ti Ti Ti Ti Ti Ti Ti Ti Ti Ti Ti Ti La Ni Ni Ni La Ni La Ni Ni Ni La Ni La Ni Ni Ni La Ni", "substrate_atoms": 15, "positions_from_the_learned_potential_A": [[-1.47, 0.85, 7.57], [-2.93, 1.69, 9.74], [-1.46, 0.85, 12.1], [-2.92, 1.69, 14.52], [-1.3, 0.71, 16.68], [-2.94, -1.69, 7.57], [-4.39, -0.85, 9.74], [-2.93, -1.69, 12.1], [-4.39, -0.85, 14.4], [-2.9, -1.5, 16.68], [-0.01, 3.38, 7.57], [-1.46, 4.23, 9.74], [-0.0, 3.38, 12.1], [-1.46, 4.22, 14.39], [-0.18, 3.3, 16.67], [-0.02, 1.68, 30.83], [-2.23, 0.42, 29.28], [-0.01, 4.21, 29.28], [-2.23, 2.93, 29.28], [-0.03, 1.67, 27.7], [-2.96, 1.67, 27.14], [-1.5, 4.21, 26.62], [-3.69, 2.94, 25.05], [-1.5, 1.67, 25.05], [-3.7, 0.4, 25.05], [-1.48, -0.85, 23.45], [-0.02, 1.68, 22.95], [-2.95, 1.68, 22.38], [-0.75, 2.93, 20.82], [-2.97, -0.86, 20.83], [-0.75, 0.42, 20.83], [-2.94, 1.68, 19.23], [-1.49, 4.21, 18.75]], "relaxed_positions_A": [[-1.47, 0.85, 7.57], [-2.93, 1.69, 9.74], [-1.46, 0.85, 12.1], [-2.93, 1.69, 14.57], [-1.31, 0.71, 16.65], [-2.94, -1.69, 7.57], [-4.39, -0.85, 9.74], [-2.93, -1.69, 12.1], [-4.4, -0.85, 14.38], [-2.9, -1.48, 16.66], [-0.01, 3.38, 7.57], [-1.46, 4.23, 9.74], [0.0, 3.38, 12.1], [-1.47, 4.23, 14.34], [-0.2, 3.31, 16.65], [-0.01, 1.68, 30.82], [-2.22, 0.42, 29.27], [-0.0, 4.21, 29.27], [-2.22, 2.93, 29.26], [-0.02, 1.67, 27.69], [-2.95, 1.67, 27.13], [-1.49, 4.21, 26.61], [-3.68, 2.94, 25.04], [-1.49, 1.67, 25.04], [-3.69, 0.4, 25.03], [-1.49, -0.86, 23.43], [-0.02, 1.67, 22.94], [-2.96, 1.67, 22.33], [-0.72, 2.94, 20.82], [-2.97, -0.88, 20.82], [-0.75, 0.44, 20.82], [-2.92, 1.69, 19.15], [-1.47, 4.23, 18.76]], "largest_force_eV_per_A": 0.074}, "run_times": ["structure search with the learned potential PET-MAD and D3 (33 atoms): 73 s on 16 vCPUs (AMD EPYC).", "r²SCAN+rVV10 relaxation of a slab in our DFT code, 3 runs (15 to 33 atoms): 27 to 108 s each on 16 vCPUs (AMD EPYC, Intel Xeon).", "r²SCAN+rVV10 single point of a slab in our DFT code, 3 runs (15 to 33 atoms): 30 to 191 s each on 16 vCPUs (Intel Xeon).", "r²SCAN+rVV10 relaxation of a slab in our DFT code, 2 runs (18 atoms): 119 to 163 s each on 16 vCPUs (Intel Xeon).", "r²SCAN+rVV10 single point of a slab in our DFT code, 2 runs (18 atoms): 88 to 142 s each on 16 vCPUs (AMD EPYC, Intel Xeon)."]}